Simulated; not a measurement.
{"formula": "LaAu", "space_group": "Pnma", "property": "relaxed structure and ground state", "method": {"name": "vdW-DF2", "program": "VASP 6.6.1", "in_general": "The crystal is relaxed with density functional theory in VASP, a plane-wave PAW code, using vdW-DF2, a nonlocal van der Waals functional, with spin. DFT starts from a learned potential's guess (PET-MAD or PET-OMat) where that lies near the starting structure, and from the starting structure too where the guess goes far. A few collinear magnetic orders are tried wherever a moment survives, and the relaxation keeps the starting symmetry unless such an order lowers it. All this is at 0 K, for perfectly ordered crystals, without zero-point energy, spin–orbit coupling or a Hubbard U. VASP gives the energies, forces and stresses, and our own optimiser moves the atoms and the cell, with the stress corrected for the finite cutoff."}, "structure": {"cell": {"a": 7.873, "b": 5.057, "c": 6.17}, "sites": [["La", "4c", 0.1869, 0.25, 0.1583], ["Au", "4c", 0.0482, 0.25, 0.671]], "relaxed_in": "vdW-DF2", "starting_structure": "a calculated one from the Materials Project", "before_relaxation": {"space_group": "Pnma", "cell": {"a": 7.651, "b": 4.894, "c": 5.885}, "sites": [["La", "4c", 0.1878, 0.25, 0.147], ["Au", "4c", 0.0399, 0.25, 0.6513]]}}, "values": {"volume_Å3_per_atom": 30.71, "density_g_per_cm3": 9.08, "formation_energy_eV_per_atom": -0.989, "band_gap_eV": 0.0, "magnetic_order": "none"}, "notes_on_the_results": {"notes": ["Relaxed LaAu: space group Pnma, 8 atoms in the primitive cell, 30.71 Å³ per atom, 9.08 g/cm³", "Neighbours: La has 7 Au at 3.20 to 3.50 Å. Au has 7 La at 3.20 to 3.50 Å and 2 Au at 3.38 Å.", "Formation energy: −0.989 eV per atom, from double hcp La (space group P6_3/mmc) and fcc Au (space group Fm-3m).", "Magnetism: no moments. No lower state came from starting with parallel spins.", "Band gap (vdW-DF2): none, so it is a metal. The density of states at the Fermi level, averaged over about 0.1 eV, is 1.13 per eV per atom."]}, "run_times": {"this_calculation": ["VASP, vdW-DF2 single point, 4 runs (8 atoms): from 84 s (24 k-points, spin-polarised, light settings) to 4.5 min (180 k-points) on 16 vCPUs, summing to 10 min.", "The learned potential PET-OMat, finite-difference Hessian to precondition DFT's relaxation, 2 runs (8 atoms): 10 to 11 s each on 4 vCPUs.", "VASP, vdW-DF2 relaxation, 2 runs (8 atoms): 7.1 min (80 k-points, 6 steps) and 8.9 min (180 k-points, 4 steps) on 16 vCPUs (Intel Xeon).", "VASP, vdW-DF2 single point with band energies (8 atoms, 180 k-points, bands at 114 k-points): 9.7 min on 16 vCPUs (AMD EPYC).", "Together these used 9.6 vCPU-hours."]}}